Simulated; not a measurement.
{"formula": "Ag3Au6Zn", "space_group": "P2_1/m", "property": "electric field gradients and quadrupole couplings", "method": {"name": "r²SCAN", "program": "dft", "known_error": "These runs use's own PAW data, which differ from the ground state's."}, "notes": ["The gradients are for atoms at rest. Vzz is the tensor's principal value of largest size. A coupling is the size of eQVzz/h, for the isotope's tabulated quadrupole moment Q (Stone, IAEA, INDC(NDS)-0833, 2021). A site's number counts its element's sites in the structure's order.", "Spin–orbit coupling is left out, which can move the gradients at and beside Au. In our tests it moved some heavy elements' by next to nothing, and Bi's in Bi₂Se₃ by over half."], "caution": "Some of these results are doubtful; see the notes after them.", "structure": {"cell": {"a": 9.161, "b": 4.104, "c": 9.1, "beta": 90.99}, "sites": [["Ag", "2e", 0.0113, 0.25, 0.2508], ["Ag", "2e", 0.4018, 0.25, 0.0518], ["Ag", "2e", 0.7921, 0.25, 0.8469], ["Au", "2e", 0.0986, 0.25, 0.9507], ["Au", "2e", 0.1923, 0.25, 0.6526], ["Au", "2e", 0.3199, 0.25, 0.3667], ["Au", "2e", 0.4936, 0.25, 0.7344], ["Au", "2e", 0.7004, 0.25, 0.1505], ["Au", "2e", 0.8927, 0.25, 0.5492], ["Zn", "2e", 0.6121, 0.25, 0.4427]], "relaxed_in": "r²SCAN", "starting_structure": "a calculated one from the Alexandria database"}, "values": {"sites": {"Ag1": {"Vzz_1e21_V_per_m2": 1.54, "asymmetry": 0.59}, "Ag2": {"Vzz_1e21_V_per_m2": -2.0, "asymmetry": 0.33}, "Ag3": {"Vzz_1e21_V_per_m2": -1.8, "asymmetry": 0.84}, "Au1": {"Vzz_1e21_V_per_m2": 4.66, "asymmetry": 0.76, "Vzz_axis": "at 61° to its shortest bond (to Ag)", "isotope": "197Au", "quadrupole_coupling_size_MHz": 61.7, "highest_NQR_line_MHz": 33.7}, "Au2": {"Vzz_1e21_V_per_m2": -5.71, "asymmetry": 0.6, "Vzz_axis": "at 49° to its shortest bond (to Au)", "isotope": "197Au", "quadrupole_coupling_size_MHz": 75.5, "highest_NQR_line_MHz": 39.9}, "Au3": {"Vzz_1e21_V_per_m2": 10.4, "asymmetry": 0.54, "Vzz_axis": "at 38° to its shortest bond (to Zn)", "isotope": "197Au", "quadrupole_coupling_size_MHz": 137, "highest_NQR_line_MHz": 71.9}, "Au4": {"Vzz_1e21_V_per_m2": 9.91, "asymmetry": 0.48, "Vzz_axis": "at 51° to its shortest bond (to Zn)", "isotope": "197Au", "quadrupole_coupling_size_MHz": 131, "highest_NQR_line_MHz": 68.0}, "Au5": {"Vzz_1e21_V_per_m2": -4.52, "asymmetry": 0.67, "Vzz_axis": "along b", "isotope": "197Au", "quadrupole_coupling_size_MHz": 59.8, "highest_NQR_line_MHz": 32.0}, "Au6": {"Vzz_1e21_V_per_m2": 2.55, "asymmetry": 0.9, "Vzz_axis": "towards a neighbouring Ag", "isotope": "197Au", "quadrupole_coupling_size_MHz": 33.7, "highest_NQR_line_MHz": 19.0}, "Zn": {"Vzz_1e21_V_per_m2": -1.84, "asymmetry": 0.52, "isotope": "67Zn", "quadrupole_coupling_size_MHz": 5.42, "highest_NQR_line_MHz": 1.55}}}, "ground_state": {"method": "r²SCAN", "program": "dft", "energy_above_hull_meV_per_atom": 7, "magnetic_order": "none"}, "notes_on_the_results": {"notes": ["At Au1, a coarser mesh of k-points changes the gradient by 10%.", "At Au2, a coarser mesh of k-points changes the gradient by 6%.", "At Au6, a coarser mesh of k-points changes the gradient by 16%.", "By Löwdin's projections in the DFT code, Au2's d orbitals hold 9.79 electrons, and dxy + dx²−y² − (dxz + dyz)/2 − dz² is +0.01, with z along the axis of Vzz; Au3's d orbitals hold 9.78 electrons, and dxy + dx²−y² − (dxz + dyz)/2 − dz² is −0.01, with z along the axis of Vzz; Au4's d orbitals hold 9.78 electrons, and dxy + dx²−y² − (dxz + dyz)/2 − dz² is −0.01, with z along the axis of Vzz. These counts move charge from anions to cations, so they compare only between sites with like neighbours, and to about 0.03 electron. A positive imbalance makes Vzz more positive, but uneven p orbitals, which aren't counted, often outweigh it.", "The gradient at Au1, Au2, Au3, Au4, Au5 and Au6 is less sure than the known error says. Those of linear gold(I) were 11 to 38% too small, and those of square-planar gold(III) up to 1.9 mm/s off, most of all where the measured one is near zero.", "At Ag1, Ag2, Ag3 and Zn, a coarser mesh of k-points may change the gradient by up to a quarter, or by 0.04 × 10²¹ V/m² where it is small.", "Where the asymmetry is near 1, Vzz's sign and axis say little."]}, "run_times": {"this_property": ["r²SCAN single point with electric field gradients (20 atoms, 550 k-points): 46 s on 16 vCPUs (Intel Xeon).", "r²SCAN single point with electric field gradients on a coarser k-mesh as a check (20 atoms, 256 k-points): 58 s on 16 vCPUs (Intel Xeon).", "r²SCAN single point (20 atoms, 256 k-points): 57 s on 16 vCPUs (Intel Xeon).", "Together these used 43 vCPU-minutes."]}}